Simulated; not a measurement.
{"formula": "Mg4Ta2O9", "space_group": "P-3c1", "property": "point defect", "of": {"defect": "N on O's site", "site": ["O", "6f", 0.2885, 0, 0.25]}, "method": {"name": "r²SCAN supercell at one k-point, searched from several starting structures in PBEsol, corrected for its size, and set against HSE06's band edges", "program": "VASP 6.6.1, with our DFT code for the band edges and the permittivity, and pydefect 0.10.1 for the correction", "known_error": "Twenty-four acceptors' levels were 0.26 eV from measured ones on average, and mostly too deep; formation energies were 0.5 eV off for Schottky and Frenkel pairs, nearly all in halides, and a like calculation of neutral oxygen vacancies was 0.8 eV off."}, "notes": ["The band edges are HSE06's, by our DFT code, 6.0 eV apart. Aligned by the mean electrostatic potential, HSE06's valence-band top lies 0.79 eV below r²SCAN's, and its conduction-band bottom 0.33 eV above r²SCAN's, whose gap is 4.83 eV with the supercell's settings. These values leave out spin–orbit coupling, which narrows the ground state's gap by 0.06 eV. Unless it is said below, a deep level stays put while those edges move, so its depth changes by that edge's shift.", "The remaining notes are on the crystal's structure and ground state.", "In a wide-gap oxide of Ti, V, Nb, Ta, Mo or W, the gap in r²SCAN is typically 0 to 15% below the measured edge of absorption, by our tests."], "caution": "Some of these results are doubtful; see the notes after them.", "structure": {"cell": {"a": 5.156, "c": 14.03}, "sites": [["Mg", "4d", "1/3", "2/3", 0.0162], ["Mg", "4d", "1/3", "2/3", 0.3094], ["Ta", "4c", 0, 0, 0.1426], ["O", "6f", 0.2885, 0, 0.25], ["O", "12g", 0.0287, 0.3467, 0.9153]], "relaxed_in": "r²SCAN", "starting_structure": "a measured one from the Crystallography Open Database"}, "values": {"stable_charges": null, "transition_levels": null, "formation_energy_with_fermi_level_at_valence_band_top_eV": null, "formation_energy_with_fermi_level_in_mid_gap_eV": null}, "ground_state": {"method": "r²SCAN", "program": "our DFT code", "energy_above_hull_meV_per_atom": 0, "magnetic_order": "none"}, "notes_on_the_results": {"notes": ["Charges from +3 to −1 were calculated, in a supercell of 120 atoms whose images lie 10.3 Å apart. There, at one mean-value k-point, away from Γ, VASP relaxed 73 defect structures with PBEsol, and then, with r²SCAN, the best at each charge that the defect held. A relaxation stops, often at its first step in the second functional, once it is predicted to gain under 4 meV more in the first or 8 meV in the second, and that gain is counted. One that runs out of steps may have up to 50 meV left. The size correction (after Kumagai and Oba) uses a static permittivity of 11.4 to 12.9 by axis. Each of two sites of O had its own search through the charges. The numbers here are for the site O1, on which the defect costs least in r²SCAN, to within 0.05 eV, at a charge of 0.", "The defect's levels aren't settled, since at a charge of +3 a run didn't finish or didn't settle.", "The study goes on without counting those runs of the defect, so none of the numbers below is settled. As the Fermi level rises through the gap, the defect's charge goes from +3 to 0, then −1. (+3/0) lies 1.61 eV above the valence-band top and 4.34 eV below the conduction-band bottom. It takes more than one electron at once (negative U), and there the charge +2 lies 0.27 eV higher and +1 lies 0.19 eV higher. (0/−1) lies 2.63 eV above the valence-band top and 3.33 eV below the conduction-band bottom. A missing state could only deepen the acceptor level.", "At a charge of −1, it has 2 Ta at 2.01 Å and 2 Mg at 2.05 Å, where O had 2 Mg at 2.02 Å and 2 Ta at 2.12 Å. At a charge of 0, with one unpaired electron and 71% of the atoms' spin on one N, it has 2 Mg at 2.11 Å and 2 Ta at 2.14 Å, where O had 2 Mg at 2.02 Å and 2 Ta at 2.12 Å. At a charge of +3, it has 2 O at 1.47 Å and 2 Ta at 2.12 to 2.27 Å, where O had 2 Mg at 2.02 Å and 2 Ta at 2.12 Å (of which 2 Mg are now 3.14 to 3.47 Å away), and lies 1.5 Å off the site, and one Ta atom has moved 1.2 Å away from the defect's site.", "Formation energy, not settled: 2.14 eV with the Fermi level in mid-gap (−2.35 eV at the valence-band top and −0.84 eV at the conduction-band bottom), under the conditions of growth that favour the defect most, with chemical potentials, counted from the elements at 0 K, of −1.03 eV for N and −3.86 eV for O, in equilibrium with N₂ gas at 1000 K and 1 bar, solid MgO from the Materials Project and solid TaN from the Materials Project. Where the energy is below zero, the defect would form until it had moved the Fermi level.", "At a charge of 0 the defect can capture an electron from the conduction-band bottom, which frees 3.33 eV. Its luminescence isn't settled, since its levels aren't, so these numbers are only for information. The atoms then move, by 2.6 amu^½ Å in mass-weighted distance, and give 1.39 eV to phonons, so the emission peaks at 1.93 eV. Of that relaxation, 0.35 eV is the correction for the cell's size, mostly for the ions' polarisation beyond it. The motion and its forces are only those within the cell. By the forces that set off that motion, the phonons' mean energy is 63 meV, and so the Huang–Rhys factor is 22. That makes the band 0.70 eV wide at half its height in the cold, and 0.76 eV at 300 K. The two states' parabolas cross 0.67 eV up, which is the classical barrier to capture without light. Any error in HSE06's gap passes into these energies.", "At a charge of +3 and +1 at least one starting structure didn't settle, or rearranged the whole cell, and is left out.", "The levels on the other site are only for information, and are from r²SCAN's energies, counted from HSE06's valence-band top. On O2 it costs 0.04 eV less in mid-gap, and has (+3/+2) at 1.29 eV; (+2/0) at 1.61 eV; (0/−1) at 2.47 eV.", "No charge more positive than +3 was calculated, though it may reach one, so a level may be missing, and the formation energy too high. Only the nearest neighbours are listed, so longer bonds may be left out. An element's sites are numbered in the order in which the structure lists them."]}, "run_times": {"this_property": ["Our DFT code, HSE06 single point with band energies (30 atoms, 36 k-points, bands at 3 k-points): 1.7 min on 16 vCPUs (AMD EPYC).", "Our DFT code, r²SCAN single point with band energies (30 atoms, 72 k-points, bands at 4 k-points): 19 s on 4 vCPUs (Intel Xeon 6975P-C).", "Our DFT code, r²SCAN DFPT Γ-point phonons, permittivity and Born charges with their ground state (30 atoms, 36 k-points, further k-points of its own for the field's response): 61 s on 16 vCPUs (AMD EPYC).", "pydefect, finite-size charge corrections, 76 runs: 2 to 4 s each on 4 vCPUs, summing to 3.2 min.", "Its runs, timed or not, include those on the perfect crystal, and any on an element, but not those behind its hull of competing phases."]}}